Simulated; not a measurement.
{"formula": "C11H17FN8O3", "space_group": "P-1", "property": "effective masses", "method": {"name": "r²SCAN+rVV10 without spin–orbit coupling or phonons, as the bare bands' conductivity masses, averaged over each edge's carriers at 300 K", "program": "The DFT code and BoltzTraP2 26.3.1"}, "notes": ["A carrier's mass is the harmonic mean over directions.", "The distance to the next band is the least at one k-point, among the states within 0.1 eV of the edge.", "A density-of-states mass gives the effective density of states at 300 K, and can lie under the conductivity mass where a band isn't parabolic.", "Values are capped at 50 mₑ. A heavier mass is only rough, and the interpolation's noise can make it far too light.", "Coordinates of k are in the reciprocal axes of the conventional cell.", "The remaining notes are on the crystal's structure and ground state.", "In a crystal of molecules, the gap in r²SCAN+rVV10 was typically 35 to 45% narrower than by G₀W₀ in our tests."], "values": {"electron_mass_mₑ": 12, "electron_masses_by_direction_mₑ": {"at 4° from a": 7.5, "at 16° from b": 9.9, "normal to the ab plane": "over 50"}, "electron_density_of_states_mass_mₑ": 7.0, "effective_density_of_conduction_states_at_300_K_per_cm3": 4.6e+20, "conduction_bottom_at": "zone-boundary point k = (0, 0, 0.5)", "distance_to_the_next_conduction_band_eV": 0.1, "hole_mass_mₑ": 13, "hole_masses_by_direction_mₑ": {"at 16° from [01−1]": 8.1, "at 12° from [1−1−1]": 13, "at 21° from [110]": 32}, "hole_density_of_states_mass_mₑ": 9.0, "effective_density_of_valence_states_at_300_K_per_cm3": 6.7e+20, "valence_top_at": "zone-boundary point k = (0.5, 0, 0)", "distance_to_the_next_valence_band_eV": 0.0}, "structure": {"cell": {"a": 8.941, "b": 9.262, "c": 9.016, "alpha": 106.28, "beta": 95.2, "gamma": 102.24}, "sites": [["C", "2i", 0.0077, 0.2318, 0.1337], ["C", "2i", 0.1095, 0.1422, 0.1271], ["C", "2i", 0.1251, 0.1781, 0.5736], ["C", "2i", 0.1452, 0.3589, 0.9726], ["C", "2i", 0.2373, 0.1672, 0.0462], ["C", "2i", 0.2575, 0.595, 0.3476], ["C", "2i", 0.2542, 0.701, 0.264], ["C", "2i", 0.2657, 1.0002, 0.6355], ["C", "2i", 0.3567, 0.1466, 0.4564], ["C", "2i", 0.3693, 0.7252, 0.1721], ["C", "2i", 0.4758, 0.539, 0.2588], ["H", "2i", 0.0476, 0.5863, 0.9335], ["H", "2i", 0.0527, 0.1397, 0.6546], ["H", "2i", 0.0885, 0.7769, 0.8018], ["H", "2i", 0.0629, 0.6216, 0.4456], ["H", "2i", 0.1473, 0.4749, 0.4776], ["H", "2i", 0.1631, 0.7616, 0.2656], ["H", "2i", 0.1739, 0.9851, 0.7054], ["H", "2i", 0.2614, 0.8886, 0.5501], ["H", "2i", 0.3348, -0.005, 0.085], ["H", "2i", 0.3375, 0.2431, 0.4169], ["H", "2i", 0.318, 0.5071, 0.7986], ["H", "2i", 0.3466, 0.0441, 0.3562], ["H", "2i", 0.3778, 0.0412, 0.7123], ["H", "2i", 0.3998, 0.5853, 0.6599], ["H", "2i", 0.4394, 0.12, 0.9929], ["H", "2i", 0.4283, 0.3377, 0.8853], ["H", "2i", 0.4732, 0.1774, 0.5233], ["O", "2i", 0.0945, 0.2714, 0.5081], ["O", "2i", 0.1531, 0.4557, 0.8983], ["O", "2i", 0.3851, 0.8188, 0.0935], ["N", "2i", 0.0253, 0.3384, 0.0563], ["N", "2i", 0.1531, 0.5704, 0.4423], ["N", "2i", 0.244, 0.1119, 0.5557], ["N", "2i", 0.2503, 0.2741, 0.9708], ["N", "2i", 0.3443, 0.0874, 0.0427], ["N", "2i", 0.367, 0.5136, 0.3448], ["N", "2i", 0.411, 0.5354, 0.745], ["N", "2i", 0.4783, 0.6377, 0.1715], ["F", "2i", 0.0939, 0.0305, 0.198]], "relaxed_in": "r²SCAN+rVV10", "starting_structure": "a measured one from the Crystallography Open Database"}, "ground_state": {"method": "r²SCAN+rVV10", "program": "dft", "energy_above_hull_meV_per_atom": 149, "magnetic_order": "none"}, "notes_on_the_results": {"notes": ["Electrons, whose edge lies at the zone-boundary point k = (0, 0, 0.5): 7.50 mₑ at 4° from a, 9.94 at 16° from b and 52 normal to the ab plane, with a harmonic mean of 11.8. Their density-of-states mass, with all bands and valleys, is 7.00 mₑ. At the edge's own wavevector, the next band lies 0.29 eV higher. Among the states within 0.1 eV of the edge, that vertical distance falls to about 0.10 eV.", "The remaining notes are on the crystal's structure and ground state.", "Its volume ends 8% smaller than in the measured structure from which it began. The calculation leaves out thermal and zero-point expansion."], "on_the_method": {"known_error": "We have no test on crystals of molecules or on bands as narrow as its electrons' and holes', whose masses depend strongly on the functional, and whose real carriers often hop as small polarons."}}, "run_times": {"this_property": ["r²SCAN+rVV10 single point with band energies, 4 runs (80 atoms, 18 k-points): from 16 s (bands at 50 k-points) to 51 s (bands at 320 k-points) on 16 vCPUs (AMD EPYC), summing to 2.4 min.", "BoltzTraP2, band interpolation and Boltzmann transport (80 atoms, 4 bands, 220 irreducible k-points): 2 s on 4 vCPUs (AMD EPYC).", "Together these used 39 vCPU-minutes."]}}